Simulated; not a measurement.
{"formula": "AgMg2AlSe4", "space_group": "I-42m", "property": "core-level shift in X-ray photoemission", "of": {"line": "Mg 2p", "reference": "magnesium, in space group 194"}, "method": {"name": "r²SCAN without spin–orbit coupling, with a core electron taken out of one atom in a supercell of 64 atoms, and the valence electrons relaxed (ΔSCF). Our own script subtracts the reference crystal's result", "program": "VASP 6.6.1, with our DFT code and pydefect 0.10.1 for a charged supercell's images", "known_error": "In our tests on 31 lines of mostly covalent crystals with a gap and no oxygen or halogen, it missed the measured shifts by 0.3 eV on average, usually too high, and by about 0.9 in diamond, AlN and ZnS, while in ionic oxides most shifts were about 1 eV too high."}, "notes": ["The hole leaves the supercell charged. The screening part includes a correction of +0.35 eV for its periodic images, with the electrons' permittivity of 4.9 to 5.1 that our DFT code gives in r²SCAN.", "Counted from the valence band's top, as the known error's measurements of such crystals are too, a shift tells as much of that top as of the atom's charge. Counted from the Fermi level, as most spectra are, the line would lie higher by up to that top's real distance from the conduction band. The top is r²SCAN's, whose error differs between kinds of state, so a small shift between two crystals with unlike tops may be the functional's.", "A positive shift is a higher binding energy than the reference's. The initial-state part is from the level's depth in the ground state, and the screening part is positive where the hole is screened less well than in the reference. Satellites, vibrations and surfaces are left out.", "The level's depth is from the crystal's own cell, and the screening part from two runs of the supercell with the same settings, with the hole and without. There the hole's atom is a species of its own, and the others may have softer PAW files.", "The reference was calculated at its measured structure.", "The remaining notes are on the crystal's structure and ground state.", "r²SCAN+rVV10 puts Cu's and Ag's filled d levels too high, so such a compound's gap is typically 0.6 to 1.1 eV too narrow, and can close."], "structure": {"cell": {"a": 5.972, "c": 11.287}, "sites": [["Ag", "2a", 0, 0, 0], ["Mg", "4d", 0, 0.5, 0.25], ["Al", "2b", 0, 0, 0.5], ["Se", "8i", 0.2305, 0.2305, 0.3775]], "relaxed_in": "r²SCAN+rVV10", "starting_structure": "a calculated one from the Alexandria database"}, "values": {"binding_energy_from_the_valence_band_top_eV": 49.7, "binding_energy_shift_eV": 0.2, "initial_state_part_eV": -1.1, "screening_part_eV": 1.3, "counted_from": "the valence band's top", "reference_counted_from": "the Fermi level"}, "ground_state": {"method": "r²SCAN+rVV10", "program": "our DFT code", "energy_above_hull_meV_per_atom": 10, "magnetic_order": "none"}, "run_times": {"this_property": ["Our DFT code, r²SCAN DFPT permittivity and Born charges with their ground state (8 atoms, 5×5×5 k-mesh, further k-points of its own for the field's response): 19 s on 16 vCPUs (AMD EPYC).", "pydefect, image-charge correction: 2 s on 4 vCPUs (AMD EPYC).", "Its runs, timed or not, include those on its reference."]}}